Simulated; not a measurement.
{"material": "monolayer α-In₂Se₃ (tetrahedral In down) on MoSi₂(110)", "family": "contacts to monolayer semiconductors", "design": {"channel": "tetra-down-In2Se3", "contact": "MoSi2", "face": null}, "system": "monolayer α-In₂Se₃ (tetrahedral In down) on MoSi₂(110)", "channel": "α-In₂Se₃ (tetrahedral In down)", "contact": "MoSi₂", "contact_structure": "C11b", "contact_face": "(110)", "method": "One unstrained sheet on a slab of the contact, relaxed in r²SCAN+rVV10 by our DFT code, with 0.1 eV of Gaussian smearing, from a structure that the learned potential PET-MAD had chosen and relaxed. The free sheet's HSE06 band edges, with spin–orbit shifts from r²SCAN in VASP, are placed by the electrostatic potential at the sheet's innermost atoms. The values are the cells' weighted mean.", "check_against_measurements": {"summary": "Against published spectra of 18 monolayers on clean conductors (such as those of Bruix et al.), hole barriers were 0.20 eV off (root mean square, and 0.64 at worst), and the change from one channel to another 0.13 eV off, while three monolayer transistors' electron barriers (Xing et al. and Liu et al.) were 0.16 to 0.63 eV under the calculated ones. The change from one contact to another is much less sure: in those spectra it was 0.23 eV off, no better than predicting no change (0.20), and in devices, mostly of thicker flakes that were calculated as one sheet, it was 0.34 eV off against 0.42, a gain that rests on one laboratory's series, with only 5 of 14 large calculated changes measured at half their size or more. One more measured contact gave no result, as its relaxation didn't settle. A later comparison, with one spectrum each of MoSSe, WSSe, PtTe₂, phosphorene, arsenene and PbI₂ (such as that of Sakano et al.), was worse: their hole barriers were 0.38 eV off (0.73 for phosphorene), and a change of channel 0.41 eV, against 0.73 for predicting none. Beyond those, only the dichalcogenides of Mo and W, PtSe₂, InSe and GaSe were compared. The other properties, the metallic compounds and most of the other contacts weren't.", "properties": {"electron barrier": {"bar": "missed, with an error of 0.23 eV in a change of contact in spectra, against 0.20 for predicting no change, though it met the bar in devices and, over all the spectra, for a change of channel", "least_change_taken_as_resolved": "0.45 eV"}, "hole barrier": {"bar": "missed, with an error of 0.23 eV in a change of contact in spectra, against 0.20 for predicting no change, though it met the bar in devices and, over all the spectra, for a change of channel", "least_change_taken_as_resolved": "0.45 eV"}}, "failed": {"a barrier's change between two contacts, against spectra": "an error in a change of 0.23 eV, against a bar of 0.40 and 0.20 for predicting no change, though it beat that against devices"}}, "limits": "This is an ideal, clean and static contact to an undoped sheet, unlike a metal that is evaporated straight onto one. The free sheet's edges are moved rigidly, which leaves out the contact's screening of the gap and the mixing of their states. Barriers read from transistors can be far lower. Only pure Fe, Co and Ni have spin, and no charge density wave is looked for, though a contact's free top layer can relax into one. The sheet can shift one thin slab's work function by up to about 0.3 eV.", "notes": ["its edges are moved with the potential at its middle, so once carriers enter a band that lies on one side, the barriers can be off by about 0.3 eV"], "caution": "Some of these results are doubtful; see the notes after them.", "definitions": "The electron barrier is the sheet's conduction edge less the Fermi level, and the hole barrier the Fermi level less its valence edge. The spacing is between the two facing planes of atoms. The work of separation parts the two without letting either relax.", "free_sheet": {"structure": "α", "lattice_A": [4.028, 4.028], "ionisation_energy_eV": 5.498, "electron_affinity_eV": 3.96}, "values": {"electron_barrier_eV": 0.255, "hole_barrier_eV": 1.282, "work_function_of_slab_underside_eV": 4.19, "vacuum_level_change_on_adding_sheet_eV": 1.056, "rigid_work_of_separation_J_per_m2": 1.899, "spacing_between_outer_planes_A": 2.39}, "cells": [{"contact_thickness": "4 planes", "contact_strains": [0.0314, 0.0289], "area_A2": 56.2, "weight": 0.5, "values": {"electron_barrier_eV": 0.279, "hole_barrier_eV": 1.258, "work_function_of_slab_underside_eV": 4.201, "vacuum_level_change_on_adding_sheet_eV": 1.068, "rigid_work_of_separation_J_per_m2": 1.892, "spacing_between_outer_planes_A": 2.391}, "largest_force_eV_per_A": 0.015, "structure_from_learned_potential": {"cell_A": [[8.056, 0.0, 0.0], [-4.028, 6.976, 0.0], [0.0, 0.0, 30.594]], "symbols": ["Se", "In", "Se", "In", "Se", "Se", "In", "Se", "In", "Se", "Se", "In", "Se", "In", "Se", "Se", "In", "Se", "In", "Se", "Mo", "Mo", "Mo", "Si", "Si", "Si", "Si", "Si", "Si", "Mo", "Mo", "Mo", "Si", "Si", "Si", "Si", "Si", "Si", "Mo", "Mo", "Mo", "Si", "Si", "Si", "Si", "Si", "Si", "Mo", "Mo", "Mo", "Si", "Si", "Si", "Si", "Si", "Si"], "positions_A": [[4.144, 3.36, 16.102], [4.087, 6.301, 18.281], [3.99, 4.426, 20.27], [6.024, 2.868, 21.596], [3.953, 1.574, 22.806], [2.346, 6.77, 15.878], [2.211, 9.174, 17.078], [2.105, 8.095, 19.438], [3.924, 5.97, 22.443], [1.887, 4.811, 23.573], [8.035, 4.002, 16.269], [8.038, 6.502, 18.19], [7.935, 4.526, 20.226], [9.954, 2.902, 21.546], [8.017, 1.538, 22.879], [5.685, 7.014, 15.815], [5.965, 9.374, 17.016], [5.899, 8.23, 19.356], [7.944, 6.02, 22.365], [5.961, 4.812, 23.594], [-0.026, -0.01, 13.71], [4.045, 2.392, 13.599], [-0.013, 4.575, 13.636], [5.409, 4.649, 13.601], [1.296, 7.002, 13.71], [1.37, 2.324, 13.583], [6.684, 2.33, 13.592], [2.669, 4.653, 13.593], [2.804, 0.022, 13.694], [2.014, 5.814, 11.44], [2.014, 1.163, 11.44], [-2.014, 3.488, 11.44], [3.364, 3.475, 11.449], [-0.664, 5.8, 11.449], [-0.664, 1.149, 11.449], [4.692, 1.176, 11.449], [0.664, 3.502, 11.449], [-3.364, 5.827, 11.449], [0.0, 4.651, 9.243], [0.0, 0.0, 9.243], [4.028, 2.326, 9.243], [1.35, 2.312, 9.193], [5.378, 4.638, 9.193], [1.35, 6.963, 9.193], [2.678, 0.013, 9.193], [6.705, 2.339, 9.193], [2.678, 4.664, 9.193], [-2.014, 3.488, 7.082], [2.014, 5.814, 7.082], [2.014, 1.163, 7.082], [-0.664, 1.149, 7.0], [3.364, 3.475, 7.0], [-0.664, 5.8, 7.0], [-3.364, 5.827, 7.0], [4.692, 1.176, 7.0], [0.664, 3.502, 7.0]]}, "structure_after_dft": {"cell_A": [[8.056, 0.0, 0.0], [-4.028, 6.976, 0.0], [0.0, 0.0, 30.594]], "symbols": ["Se", "In", "Se", "In", "Se", "Se", "In", "Se", "In", "Se", "Se", "In", "Se", "In", "Se", "Se", "In", "Se", "In", "Se", "Mo", "Mo", "Mo", "Si", "Si", "Si", "Si", "Si", "Si", "Mo", "Mo", "Mo", "Si", "Si", "Si", "Si", "Si", "Si", "Mo", "Mo", "Mo", "Si", "Si", "Si", "Si", "Si", "Si", "Mo", "Mo", "Mo", "Si", "Si", "Si", "Si", "Si", "Si"], "positions_A": [[4.066, 3.369, 16.155], [4.058, 6.511, 18.459], [3.997, 4.5, 20.256], [6.076, 2.954, 21.574], [4.002, 1.652, 22.793], [2.398, 6.731, 15.802], [2.176, 9.153, 16.954], [2.045, 8.198, 19.397], [3.996, 6.022, 22.435], [1.966, 4.881, 23.608], [8.062, 3.95, 16.327], [8.043, 6.461, 18.162], [8.04, 4.525, 20.287], [9.958, 2.951, 21.632], [8.006, 1.577, 22.912], [5.672, 6.921, 15.83], [5.949, 9.273, 17.066], [6.017, 8.216, 19.451], [8.021, 6.081, 22.411], [6.024, 4.864, 23.589], [0.011, -0.011, 13.691], [4.043, 2.372, 13.592], [-0.006, 4.609, 13.61], [5.408, 4.64, 13.601], [1.244, 6.972, 13.715], [1.349, 2.332, 13.602], [6.692, 2.344, 13.596], [2.668, 4.627, 13.601], [2.783, 0.028, 13.728], [2.014, 5.814, 11.43], [2.014, 1.163, 11.43], [-2.014, 3.488, 11.43], [3.364, 3.475, 11.452], [-0.664, 5.8, 11.452], [-0.664, 1.149, 11.452], [4.692, 1.176, 11.452], [0.664, 3.502, 11.452], [-3.364, 5.827, 11.452], [0.0, 4.651, 9.216], [0.0, 0.0, 9.216], [4.028, 2.326, 9.216], [1.35, 2.312, 9.18], [5.378, 4.638, 9.18], [1.35, 6.963, 9.18], [2.678, 0.013, 9.18], [6.705, 2.339, 9.18], [2.678, 4.664, 9.18], [-2.014, 3.488, 7.06], [2.014, 5.814, 7.06], [2.014, 1.163, 7.06], [-0.664, 1.149, 6.983], [3.364, 3.475, 6.983], [-0.664, 5.8, 6.983], [-3.364, 5.827, 6.983], [4.692, 1.176, 6.983], [0.664, 3.502, 6.983]]}}, {"contact_thickness": "5 planes", "contact_strains": [0.0314, 0.0289], "area_A2": 56.2, "weight": 0.5, "values": {"electron_barrier_eV": 0.232, "hole_barrier_eV": 1.306, "work_function_of_slab_underside_eV": 4.179, "vacuum_level_change_on_adding_sheet_eV": 1.044, "rigid_work_of_separation_J_per_m2": 1.907, "spacing_between_outer_planes_A": 2.39}, "largest_force_eV_per_A": 0.013, "structure_from_learned_potential": {"cell_A": [[8.056, 0.0, 0.0], [-4.028, 6.976, 0.0], [0.0, 0.0, 32.901]], "symbols": ["Se", "In", "Se", "In", "Se", "Se", "In", "Se", "In", "Se", "Se", "In", "Se", "In", "Se", "Se", "In", "Se", "In", "Se", "Mo", "Mo", "Mo", "Si", "Si", "Si", "Si", "Si", "Si", "Mo", "Mo", "Mo", "Si", "Si", "Si", "Si", "Si", "Si", "Mo", "Mo", "Mo", "Si", "Si", "Si", "Si", "Si", "Si", "Mo", "Mo", "Mo", "Si", "Si", "Si", "Si", "Si", "Si", "Mo", "Mo", "Mo", "Si", "Si", "Si", "Si", "Si", "Si"], "positions_A": [[4.168, 3.35, 18.33], [4.09, 6.253, 20.515], [4.007, 4.404, 22.594], [6.039, 2.895, 23.873], [3.964, 1.612, 25.083], [2.358, 6.742, 18.059], [2.24, 9.138, 19.286], [2.138, 8.103, 21.663], [3.94, 5.983, 24.726], [1.918, 4.817, 25.861], [8.022, 4.027, 18.511], [8.042, 6.53, 20.47], [7.96, 4.56, 22.542], [9.984, 2.923, 23.785], [8.037, 1.563, 25.127], [5.686, 7.042, 18.035], [5.97, 9.413, 19.249], [5.905, 8.248, 21.572], [7.968, 6.039, 24.726], [5.97, 4.85, 25.901], [-0.005, -0.01, 15.941], [4.047, 2.39, 15.831], [-0.014, 4.574, 15.873], [5.407, 4.646, 15.851], [1.263, 7.004, 15.953], [1.37, 2.334, 15.825], [6.688, 2.33, 15.837], [2.673, 4.652, 15.839], [2.777, 0.019, 15.94], [2.014, 5.814, 13.678], [2.014, 1.163, 13.678], [-2.014, 3.488, 13.678], [3.364, 3.475, 13.683], [-0.664, 5.8, 13.683], [-0.664, 1.149, 13.683], [4.692, 1.176, 13.683], [0.664, 3.502, 13.683], [-3.364, 5.827, 13.683], [0.0, 4.651, 11.458], [0.0, 0.0, 11.458], [4.028, 2.326, 11.458], [1.35, 2.312, 11.443], [5.378, 4.638, 11.443], [1.35, 6.963, 11.443], [2.678, 0.013, 11.443], [6.705, 2.339, 11.443], [2.678, 4.664, 11.443], [-2.014, 3.488, 9.241], [2.014, 5.814, 9.241], [2.014, 1.163, 9.241], [-0.664, 1.149, 9.2], [3.364, 3.475, 9.2], [-0.664, 5.8, 9.2], [-3.364, 5.827, 9.2], [4.692, 1.176, 9.2], [0.664, 3.502, 9.2], [4.028, 2.326, 7.085], [0.0, 4.651, 7.085], [0.0, 0.0, 7.085], [1.35, 6.963, 7.0], [1.35, 2.312, 7.0], [5.378, 4.638, 7.0], [2.678, 4.664, 7.0], [2.678, 0.013, 7.0], [-1.35, 2.339, 7.0]]}, "structure_after_dft": {"cell_A": [[8.056, 0.0, 0.0], [-4.028, 6.976, 0.0], [0.0, 0.0, 32.901]], "symbols": ["Se", "In", "Se", "In", "Se", "Se", "In", "Se", "In", "Se", "Se", "In", "Se", "In", "Se", "Se", "In", "Se", "In", "Se", "Mo", "Mo", "Mo", "Si", "Si", "Si", "Si", "Si", "Si", "Mo", "Mo", "Mo", "Si", "Si", "Si", "Si", "Si", "Si", "Mo", "Mo", "Mo", "Si", "Si", "Si", "Si", "Si", "Si", "Mo", "Mo", "Mo", "Si", "Si", "Si", "Si", "Si", "Si", "Mo", "Mo", "Mo", "Si", "Si", "Si", "Si", "Si", "Si"], "positions_A": [[4.063, 3.373, 18.396], [4.058, 6.529, 20.71], [4.009, 4.508, 22.488], [6.092, 2.961, 23.818], [4.012, 1.663, 25.031], [2.399, 6.745, 18.052], [2.176, 9.166, 19.195], [2.048, 8.208, 21.638], [4.008, 6.028, 24.669], [1.976, 4.889, 25.843], [8.07, 3.954, 18.572], [8.05, 6.464, 20.394], [8.05, 4.532, 22.526], [9.966, 2.959, 23.87], [8.018, 1.582, 25.154], [5.67, 6.91, 18.08], [5.951, 9.266, 19.302], [6.025, 8.221, 21.694], [8.032, 6.091, 24.647], [6.036, 4.874, 25.827], [0.014, -0.012, 15.935], [4.045, 2.37, 15.835], [-0.008, 4.611, 15.853], [5.405, 4.638, 15.848], [1.243, 6.969, 15.966], [1.347, 2.332, 15.852], [6.696, 2.348, 15.843], [2.671, 4.629, 15.852], [2.784, 0.029, 15.976], [2.014, 5.814, 13.677], [2.014, 1.163, 13.677], [-2.014, 3.488, 13.677], [3.364, 3.475, 13.698], [-0.664, 5.8, 13.698], [-0.664, 1.149, 13.698], [4.692, 1.176, 13.698], [0.664, 3.502, 13.698], [-3.364, 5.827, 13.698], [0.0, 4.651, 11.451], [0.0, 0.0, 11.451], [4.028, 2.326, 11.451], [1.35, 2.312, 11.448], [5.378, 4.638, 11.448], [1.35, 6.963, 11.448], [2.678, 0.013, 11.448], [6.705, 2.339, 11.448], [2.678, 4.664, 11.448], [-2.014, 3.488, 9.227], [2.014, 5.814, 9.227], [2.014, 1.163, 9.227], [-0.664, 1.149, 9.193], [3.364, 3.475, 9.193], [-0.664, 5.8, 9.193], [-3.364, 5.827, 9.193], [4.692, 1.176, 9.193], [0.664, 3.502, 9.193], [4.028, 2.326, 7.076], [0.0, 4.651, 7.076], [0.0, 0.0, 7.076], [1.35, 6.963, 6.992], [1.35, 2.312, 6.992], [5.378, 4.638, 6.992], [2.678, 4.664, 6.992], [2.678, 0.013, 6.992], [-1.35, 2.339, 6.992]]}}], "notes_on_the_results": {"notes": ["in the first cell, the atoms of the sheet's lowest plane lie from 2.16 to 2.69 Å over the contact's top plane, and the barriers are means over places that differ by up to 0.17 eV", "in the second cell, the atoms of the sheet's lowest plane lie from 2.17 to 2.69 Å over the contact's top plane, and the barriers are means over places that differ by up to 0.17 eV", "the sheet is polar, so its ionisation energy and affinity are those of the side that faces the contact; on the free sheet's far side the vacuum level differs from that side's by +1.36 eV, in r²SCAN", "in the slab's own method the sheet's conduction edge lies at +0.09 eV from the Fermi level, so with 0.1 eV of smearing electrons enter that band and hold the Fermi level there; the electron barrier uses HSE06's edge with its spin–orbit shift, which lies at +0.17 eV from that one", "a bond in the sheet has changed by over 10%, so the barriers only say where the free sheet's edges would lie"]}, "run_times": ["starting structure from the learned potential PET-MAD, 2 runs (56 to 65 atoms): 66 to 85 s each on 16 vCPUs (AMD EPYC, Intel Xeon).", "r²SCAN+rVV10 relaxation in our DFT code, 2 runs (56 to 65 atoms): 251 to 496 s each on 16 vCPUs (AMD EPYC).", "r²SCAN+rVV10 single point in our DFT code, 2 runs (56 to 65 atoms): 217 to 316 s each on 16 vCPUs (Intel Xeon).", "r²SCAN+rVV10 single points on the whole and its two parts in our DFT code, 2 runs (56 to 65 atoms): 115 to 257 s each on 16 vCPUs (AMD EPYC, Intel Xeon)."]}